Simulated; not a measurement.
{"formula": "ZnZrO3", "space_group": "R-3c", "property": "point defect", "of": {"defect": "Zr vacancy"}, "method": {"name": "r²SCAN supercell at one k-point, searched from several starting structures in PBEsol, corrected for its size, and set against HSE06's band edges", "program": "VASP 6.6.1, with our DFT code for the band edges and the permittivity, and pydefect 0.10.1 for the correction"}, "notes": ["Charges from +4 to −4 were calculated, in a supercell of 60 atoms whose images lie 9.5 Å apart. There, at one mean-value k-point, away from Γ, VASP relaxed 52 defect structures with PBEsol, and then, with r²SCAN, the best at each charge that the defect held. A relaxation stops, often at its first step in the second functional, once it is predicted to gain under 4 meV more in the first or 8 meV in the second, and that gain is counted. One that runs out of steps may have up to 50 meV left. The size correction (after Kumagai and Oba) uses a static permittivity taken as 27 to over 200 by axis. In our DFT code's perturbation theory with r²SCAN a polar vibration is imaginary, at 41i cm⁻¹, so the crystal has no static permittivity of its own, and that vibration is taken as real and very soft.", "Only the nearest neighbours are listed, so longer bonds may be left out.", "The remaining notes are on the crystal's structure and ground state.", "The gap in r²SCAN is typically 20 to 30% too narrow, by our tests."], "caution": "Some of these results are doubtful; see the notes after them.", "structure": {"cell": {"a": 5.346, "c": 14.573}, "sites": [["Zn", "6a", 0, 0, 0.25], ["Zr", "6b", 0, 0, 0], ["O", "18e", 0.3575, 0, 0.25]], "relaxed_in": "r²SCAN", "starting_structure": "a guess, made by putting other elements into a known structure and scaling its cell"}, "values": {"stable_charges": null, "transition_levels": null, "formation_energy_with_fermi_level_at_valence_band_top_eV": null, "formation_energy_with_fermi_level_in_mid_gap_eV": null}, "ground_state": {"method": "r²SCAN", "program": "our DFT code", "energy_above_hull_meV_per_atom": 98, "magnetic_order": "none"}, "notes_on_the_results": {"notes": ["The perfect crystal gains by a distortion that a defect or a carrier set off in another calculation, so it is probably unstable at 0 K, and these numbers are for the undistorted form.", "The band edges are HSE06's, by our DFT code, 5.4 eV apart. Aligned by the mean electrostatic potential, HSE06's valence-band top lies 0.81 eV below r²SCAN's, and its conduction-band bottom 0.33 eV above r²SCAN's, whose gap is 4.22 eV with the supercell's settings. Unless it is said below, a deep level stays put while those edges move, so its depth changes by that edge's shift.", "The defect's levels aren't settled, since at a charge of −2 and −3 the whole cell rearranged. Started from the same rearrangement, the perfect supercell gains nothing that matters in PBEsol, so the rearrangement is the defect's own, and reaches too far for this cell.", "The study goes on without counting those runs of the defect, so none of the numbers below is settled. That leaves no calculated state at a charge of −2, though one there may be stable. It may lie far lower, so any formation energy below may be far too high, and any charge beyond those that were calculated is a guess. As the Fermi level rises through the gap, the defect's charge goes from +4 to +1, then −4. (+4/+1) isn't settled: at a charge of +3, its electron might trap itself in so polar a crystal, and no distortion that would trap it was calculated. The charge of +1 may not be stable at all, since the state at a charge of +2 may lie lower. (+1/−4) isn't settled: at a charge of −2, a state that holds its hole may be missing. The charge of +1 may not be stable at all, since the state at a charge of −2 may lie lower.", "At a charge of −4, one Zn atom nearby moves 1.6 Å towards the site, and then has 5 O at 1.98 to 2.36 Å, while one other Zn atom moves 1.6 Å towards the site. At a charge of +1, with one unpaired electron and 64% of the atoms' spin on two O, one O atom nearby moves 2.7 Å, into the empty site, and then has 2 O at 1.35 to 1.41 Å. At a charge of +4, one O atom nearby moves 2.1 Å, into the empty site, and then has 2 O at 1.42 Å, while one other O atom moves 1.7 Å, and 5 atoms have between them formed 3 O–O bonds of 1.32 to 1.42 Å.", "Formation energy, not settled: 0.67 eV with the Fermi level in mid-gap (1.53 eV at the valence-band top and −10.05 eV at the conduction-band bottom), under the conditions of growth that favour the defect most, with a chemical potential, counted from the element at 0 K, of −9.03 eV for Zr, in equilibrium with O₂ gas at 1000 K and 1 bar and solid ZrO₂ from the Materials Project. Under the conditions that favour it least, it costs 4.35 eV more. Where the energy is below zero, the defect would form until it had moved the Fermi level. These energies put the crystal 98 meV per atom above its competing phases of other formulas, so it is taken as level with them, which narrows the chemical potentials' range or fixes them.", "At a charge of +1 the defect can capture an electron from the conduction-band bottom, which frees 4.03 eV. Its luminescence isn't settled, since its levels aren't, so these numbers are only for information. The atoms then rearrange, by 18.8 amu^½ Å in mass-weighted distance, and give 1.78 eV to phonons, so the emission peaks at 2.25 eV. Of that relaxation, 0.43 eV is the correction for the cell's size, mostly for the ions' polarisation beyond it. The motion and its forces are only those within the cell. An atom moves by 1.5 Å or more, so that distance is too long if a like site lies nearer. By the forces that set off that motion, the phonons' mean energy is 53 meV, and so the Huang–Rhys factor is 33. That makes the band 0.73 eV wide at half its height in the cold, and 0.83 eV at 300 K. The two states' parabolas cross 0.71 eV up, which is the classical barrier to capture without light. Any error in HSE06's gap passes into these energies. This capture is at the level (+1/0), 1.33 eV above the valence-band top and 4.03 eV below the conduction-band bottom. That isn't among the levels above, since the state at a charge of 0 misses being stable by 0.00 eV where it comes nearest. In that state, one O atom nearby moves 1.7 Å, and then has 2 O at 1.46 to 1.51 Å.", "At a charge of +4, +2, 0, −1, −2 and −3 at least one starting structure didn't settle, or rearranged the whole cell, and is left out. At a charge of −2 or above, the vacancy's holes can bond the anions around it in many ways. So further starting structures brought those anions together, or moved one towards the empty site. The most promising new structures, if any, were also relaxed in r²SCAN, and count where it finds them clearly lower. A still lower one isn't ruled out.", "These further numbers aren't settled. States at a charge of +3 and +2 aren't counted, since this method can't put a further, loosely held hole on the same footing as the trapped first one. States at a charge of −2 and −3 aren't counted, since the whole cell rearranged. If they are counted, then by r²SCAN's own states, at +4, +3, +2, +1, 0, −1, −2, −3 and −4, without the trapped one, (+4/+3) lies 0.58 eV above the valence-band top, (+3/−4) lies 1.33 eV above the valence-band top, the metastable (+3/+2) lies 1.54 eV above the valence-band top, the metastable (−2/−3) lies 1.92 eV above the valence-band top, the uncounted state at a charge of −2 misses being stable by 0.51 eV and the uncounted state at a charge of −3 misses being stable by 1.11 eV. A carrier in a wide orbital is counted from its band edge there, and moves with it from r²SCAN to HSE06. The energy of so spread a hole depends on the cell. At its one k-point, the perfect crystal's highest filled level lies 0.12 eV below the valence-band top."], "on_the_method": {"known_error": "This sort of defect wasn't checked systematically, but donors' levels deeper than 0.1 eV were 0.4 eV from measured ones on average, and anion vacancies' 0.6 eV; formation energies were 0.5 eV off for Schottky and Frenkel pairs, nearly all in halides, and a like calculation of neutral oxygen vacancies was 0.8 eV off."}}, "run_times": {"this_property": ["Our DFT code, r²SCAN single point (10 atoms, 108 k-points): 6 s on 4 vCPUs (AMD EPYC).", "Our DFT code, HSE06 single point with band energies (10 atoms, 50 k-points, bands at 2 k-points): 15 s on 16 vCPUs (AMD EPYC).", "Our DFT code, r²SCAN single point with band energies (10 atoms, 196 k-points, bands at 4 k-points): 9 s on 4 vCPUs (AMD EPYC).", "Our DFT code, r²SCAN DFPT Γ-point phonons, permittivity and Born charges with their ground state (10 atoms, 108 k-points, further k-points of its own for the field's response): 16 s on 16 vCPUs (AMD EPYC).", "pydefect, finite-size charge corrections, 65 runs: 2 to 5 s each on 4 vCPUs, summing to 2.5 min.", "Its runs, timed or not, include those on the perfect crystal, and any on an element, but not those behind its hull of competing phases."]}}